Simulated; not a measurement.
{"formula": "IrGa", "space_group": "P2_13", "property": "relaxed structure and formation energy", "method": {"name": "r²SCAN", "program": "our DFT code", "known_error": "On alloys and other crystals with few anions or none in our tests, it missed measured formation enthalpies by 0.05 eV per atom and volumes by 1.5% on average. Its competing phases and elements may have used any of our builds. Put on one zero, their energies agreed within 0.13 meV per atom in nine of ten, but about one magnetic run in fifty ended in another state."}, "notes": ["A learned potential took the relaxation's first steps, and DFT finished it. No distortion of lower symmetry was looked for, except any that an order of spins or orbitals brings, so the crystal may be unstable against one.", "The values with spin–orbit coupling rest on a further run, with no atom moved. All the others leave it out. In our tests on six compounds, our DFT code and VASP differed by 0.01 eV per atom on average in the coupling's effect on the formation energy.", "The hull is built from a list of measured and predicted phases of these elements, in the same method. Most of those were relaxed by a learned potential and then loosely by DFT, which in a few left the potential's cell as it was.", "In our tests the cohesive energies of 22 transition metals missed by 0.4 eV per atom on average, and a compound carries its elements' errors in proportion.", "The states at the Fermi level are averaged over about 0.1 eV.", "The formation energy is relative to fcc Ir and α-Ga."], "caution": "Some of these results are doubtful; see the notes after them.", "values": {"formation_energy_eV_per_atom": -0.421, "energy_above_hull_meV_per_atom": 20, "cohesive_energy_eV_per_atom": 5.4, "band_gap_eV": 0.0, "states_at_fermi_level_per_eV_per_atom": 0.32, "unenhanced_sommerfeld_coefficient_mJ_per_K2_per_mol_of_atoms": 0.76, "density_g_per_cm3": 15.15, "volume_Å3_per_atom": 14.35, "magnetic_order": "none", "formation_energy_with_spin_orbit_eV_per_atom": -0.398, "band_gap_with_spin_orbit_eV": 0.0, "states_at_fermi_level_with_spin_orbit_per_eV_per_atom": 0.44, "dimensions_of_bonding": 3, "is_polar": false, "nearest_neighbours_Å": {"Ir–Ga": 2.5}, "neighbours": {"Ir": "7 Ga (1 at 2.50, 3 at 2.54 and 3 at 2.71 Å) and 6 Ir at 2.98 Å", "Ga": "7 Ir (1 at 2.50, 3 at 2.54 and 3 at 2.71 Å) and 6 Ga at 3.01 Å"}, "lowest_mixture_of_other_formulas": [{"formula": "Ir5Ga6", "space_group": "Immm", "share_of_atoms": 0.917, "formation_energy_eV_per_atom": -0.451, "structure_is_from": "Alexandria"}, {"formula": "Ir", "share_of_atoms": 0.083}], "energy_above_that_mixture_meV_per_atom": -8}, "measured": ["Measured on IrGa (Pm-3m): formation enthalpy -0.449 eV per atom (give or take 0.019, by direct synthesis calorimetry).", "Measured on IrGa (Pm-3m): formation enthalpy -86.6 kJ/mol (give or take 0.019, by direct synthesis calorimetry).", "Measured on IrGa (Pm-3m): formation enthalpy -86.6 kJ/mol, or -0.449 eV per atom (give or take 0.019, by direct synthesis calorimetry).", "Measured on GaIr (Pm-3m): volume 13.55 Å³/atom (diffraction)."], "structure": {"cell": {"a": 4.86}, "sites": [["Ir", "4a", 0.361, 0.361, 0.361], ["Ga", "4a", 0.6579, 0.6579, 0.6579]], "relaxed_in": "r²SCAN", "before_relaxation": {"source": "a calculated one from the Alexandria database", "space_group": "P2_13", "cell": {"a": 4.909}, "sites": [["Ir", "4a", 0.3607, 0.3607, 0.3607], ["Ga", "4a", 0.6578, 0.6578, 0.6578]]}}, "notes_on_the_results": {"notes": ["The crystal lies 20 meV per atom above another structure of this formula, one built by analogy with a form of ZrIr, in space group C2/m. That structure has a formation energy of −0.441 eV per atom and 14.0 Å³ per atom, and is listed with 8 atoms in its primitive cell. On its own mesh of k-points, that structure's gap is zero in r²SCAN.", "Another structure of this formula, a measured one (COD 1523837) in space group Pm-3m, lies 9 meV per atom below the crystal.", "No lower state came from starting with parallel or opposed spins."]}, "run_times": {"relaxation_and_ground_state": ["The learned potential PET-MAD, first guess at the structure, which DFT may not use (8 atoms): 18 s on 4 vCPUs (AMD EPYC).", "Our DFT code, r²SCAN single point, 8 runs (8 atoms): from 4 s (250 k-points, light settings) to 29 s (250 k-points, spin-polarised, light settings) on 4 vCPUs (Intel Xeon), summing to 99 s.", "Our DFT code, r²SCAN single point, 4 runs (16 atoms, spin-polarised, light settings): from 14 s (5×5×5 k-mesh) to 42 s (216 k-points) on 16 vCPUs, summing to 1.8 min.", "Our DFT code, r²SCAN relaxation (8 atoms, 432 k-points, 5 steps): 12 s on 4 vCPUs (Intel Xeon).", "Our DFT code, r²SCAN single point with band energies (8 atoms, 432 k-points, bands at 121 k-points): 17 s on 4 vCPUs (Intel Xeon).", "Our DFT code, r²SCAN single point with density of states (8 atoms, 250 k-points, 2,000-point k-mesh for the density of states): 20 s on 4 vCPUs (Intel Xeon).", "Our DFT code, r²SCAN+SOC single point with density of states (8 atoms, 250 k-points, 2,000-point k-mesh for the density of states): 23 s on 16 vCPUs (Intel Xeon).", "Together these used 45 vCPU-minutes."]}}